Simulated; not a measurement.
{"formula": "BaMn2Se3", "space_group": "Cmcm", "property": "magnetic ordering temperature, exchange couplings and magnons", "method": {"name": "r²SCAN linear response, with a classical Monte Carlo", "program": "The DFT code and UppASD 6.0.2"}, "notes": ["These values belong to the calculated collinear order, which may well not be the real one, and another order would have others.", "The spins are turned slightly, with all the electrons free to relax, and the energy is mapped on E = −Σ J e·e over pairs of unit vectors, so a positive J favours parallel spins.", "The magnons are from linear spin-wave theory without anisotropy.", "The Curie–Weiss temperature is much rougher than an ordering temperature, and can have the wrong sign where couplings compete.", "A coupling's neighbours are the number of such pairs that an atom of its first site has, on average.", "With the same couplings, quantum spins S would have mean-field and Curie–Weiss temperatures (S + 1)/S times as large as these classical ones.", "An element's sites are numbered as they come in the structure.", "The remaining notes are on the crystal's structure and ground state.", "Without a U, the gap in r²SCAN+rVV10 of a compound with moments on an open d shell can be several times too narrow.", "r²SCAN+rVV10 can choose the wrong magnetic order, or give one to a crystal that really has none."], "caution": "Some of these results are doubtful; see the notes after them.", "values": {"neel_temperature_K": 100, "mean_field_temperature_K": 392, "curie_weiss_temperature_K": -790, "model_keeps_the_order": true, "magnon_bandwidth_meV": 56, "fastest_magnon_speed_km_per_s": 17, "slowest_magnon_speed_km_per_s": 2.7, "mean_spins_with_what_they_induce_μB": {"Mn1": 4.88, "Mn2": 4.88}, "chief_couplings": [{"pair": "Mn1–Mn2", "distance_Å": 3.29, "neighbours": 4, "spins": "opposed", "J_meV": -36.4}, {"pair": "Mn1–Mn2", "distance_Å": 8.26, "neighbours": 4, "spins": "parallel", "J_meV": -0.3}, {"pair": "Mn1–Mn1", "distance_Å": 4.18, "neighbours": 2, "spins": "parallel", "J_meV": -1.1}, {"pair": "Mn1–Mn1", "distance_Å": 5.03, "neighbours": 2, "spins": "parallel", "J_meV": -8.3}, {"pair": "Mn2–Mn2", "distance_Å": 4.18, "neighbours": 2, "spins": "parallel", "J_meV": -24.7}, {"pair": "Mn2–Mn2", "distance_Å": 5.09, "neighbours": 2, "spins": "parallel", "J_meV": -6.5}, {"pair": "Mn2–Mn2", "distance_Å": 6.58, "neighbours": 4, "spins": "parallel", "J_meV": -4.0}]}, "structure": {"cell": {"a": 4.179, "b": 14.121, "c": 10.056}, "sites": [["Ba", "4c", 0, 0.2489, 0.25], ["Mn", "4a", 0, 0, 0], ["Mn", "4c", 0, 0.5276, 0.25], ["Se", "4c", 0, 0.9291, 0.25], ["Se", "8f", 0, 0.3706, 0.5515]], "relaxed_in": "r²SCAN+rVV10", "starting_structure": "a calculated one from the Open Quantum Materials Database"}, "ground_state": {"method": "r²SCAN+rVV10", "program": "dft", "energy_above_hull_meV_per_atom": 26, "magnetic_order": "antiferromagnetic", "kind_of_order_is_decided_in_this_method": null}, "notes_on_the_results": {"notes": ["In this calculation it is an insulator.", "All of one atom's couplings add up to: Mn1 +126, Mn2 +72.3 meV. In such a sum each counts as positive where it favours this order. The model fades them out between 7 and 14 Å, and each sum is of the faded ones, though the chief couplings are given whole. In the model, parallel spins lie 152 meV per spin above this order, with the structure held.", "In the model this order is stable against every small turn, so no spiral, canting or other order lies lower.", "In one direction its order has next to no stiffness, since its layers or chains are hardly coupled or since couplings cancel, and a lone layer or chain of such spins never quite orders. So the Monte Carlo's figure is only an estimate: the temperature at which the order spreads across the finite sample that was simulated, or across one of its layers. Whether and where the real crystal orders would depend on its anisotropy and on quantum fluctuations, which are left out. Couplings that oppose this order cancel 35% of those that favour it. The Monte Carlo's figure is sensitive to errors in that share.", "The response is on a k-mesh of 32 points, with a smearing of 0.05 eV.", "For Cr, Mn, Fe and Ni, r²SCAN's couplings are usually too strong (judging by Alaei et al., arXiv:2504.15764). Classical spins order too low, which partly hides that in the temperature.", "The remaining notes are on the crystal's structure and ground state.", "Whether the kind of order is decided isn't given, since it didn't pass our checks."]}, "run_times": {"this_property": ["r²SCAN single point (24 atoms, 32 k-points, spin-polarised, light settings): 11 s on 16 vCPUs (AMD EPYC).", "r²SCAN single point with exchange couplings (24 atoms, 32 k-points, spin-polarised): 38 min on 16 vCPUs (Intel Xeon).", "UppASD, classical Heisenberg Monte Carlo temperature scan with the model's ground state and spin waves (8 spins and 600 couplings per cell, supercells of some thousands of spins): 4.2 min on 2 vCPUs (AMD EPYC).", "Together these used 10 vCPU-hours."]}}